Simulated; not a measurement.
{"formula": "Eu2Pt3Si5", "space_group": "Ibam", "property": "plasma frequency and Fermi velocity", "method": {"name": "r²SCAN", "program": "The DFT code and BoltzTraP2 26.3.1", "known_error": "In our tests on 28 metals, its plasma frequencies missed the measured ones by 13% in the median and were mostly too high, most of all in the magnets Fe and FeSn, at 1.7 and 2.6 times the measured."}, "notes": ["BoltzTraP2 interpolated the bands from 698 irreducible k-points. The sums over the Fermi surface are at 300 K, without spin–orbit coupling. The plasma frequency is Drude's, unscreened. All electrons are taken to have one mean free path λ, which isn't calculated. Correlations that make electrons heavier are left out.", "These are the figures of the magnetic order that is given, and can change much with that order.", "The remaining notes are on the crystal's structure and ground state.", "r²SCAN puts Eu's filled 4f levels too high, which narrows the gap of a compound of divalent Eu or closes it, and its volume can be 5% too small. It also binds trivalent Eu too weakly, by about 0.6 eV for each Eu atom beyond its usual error, in our test against measurement.", "r²SCAN can choose the wrong magnetic order in a metal."], "structure": {"cell": {"a": 10.029, "b": 11.63, "c": 6.029}, "sites": [["Eu", "8j", 0.2326, 0.3706, 0], ["Pt", "4a", 0, 0, 0.25], ["Pt", "8j", 0.1122, 0.6359, 0], ["Si", "4b", 0.5, 0, 0.25], ["Si", "8g", 0, 0.2298, 0.25], ["Si", "8j", 0.149, 0.1114, 0]], "relaxed_in": "r²SCAN", "starting_structure": "a measured one from the Crystallography Open Database"}, "values": {"plasma_frequency_eV": 2.39, "rms_fermi_velocity_1e5_m_per_s": 3.11, "resistivity_times_mean_free_path_1e-16_ohm_m2": 29.5, "lowest_plasma_frequency_eV": 2.06, "highest_plasma_frequency_eV": 2.72, "resistivity_times_mean_free_path_along_best_axis_1e-16_ohm_m2": 24.8, "resistivity_times_mean_free_path_along_worst_axis_1e-16_ohm_m2": 33.6}, "ground_state": {"method": "r²SCAN", "program": "dft", "energy_above_hull_meV_per_atom": 0, "magnetic_order": "antiferromagnetic"}, "notes_on_the_results": {"notes": ["The plasma frequency is 2.72 eV along c, 2.35 along b and 2.06 along a, with a root mean square of 2.39. On their own k-mesh, these sums have 0.40 states per eV and atom at the Fermi level.", "The resistivity times λ is 24.8 × 10⁻¹⁶ Ω m² along c, 31.5 along b and 33.6 along a, with a harmonic mean of 29.5.", "The remaining notes are on the crystal's structure and ground state.", "Spin–orbit coupling takes the ground state's density of states at the Fermi level from 0.42 to 0.56 per eV per atom."]}, "run_times": {"this_property": ["r²SCAN single point with band energies, 8 runs (20 atoms, 288 k-points, spin-polarised): from 77 s (bands at 51 k-points) to 4.0 min (bands at 349 k-points) on 16 vCPUs, summing to 26 min.", "BoltzTraP2, band interpolation and Boltzmann transport, 4 runs (20 atoms, 34 bands): from 7 s (51 irreducible k-points) to 17 s (698 irreducible k-points) on 4 vCPUs (AMD EPYC), summing to 39 s.", "Together these used 7.0 vCPU-hours."]}}